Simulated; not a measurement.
{"formula": "Fr2NaTlF6", "space_group": "Fm-3m", "property": "band gap", "method": {"name": "HSE06, without phonons or spin–orbit coupling, but for the values that name the coupling", "program": "dft", "known_error": "In our tests on ten halides of Tl or Pb, HSE06 without spin–orbit coupling missed the measured gap by 0.3 eV on average, either way."}, "notes": ["The change that spin–orbit coupling makes to the gap is from HSE06 made self-consistent with it.", "The remaining notes are on the crystal's structure and ground state.", "Nearly all the compounds of Fr from which the hull is built are copies of like elements' compounds, so a missing competing phase is likelier than usual."], "values": {"band_gap_eV": 5.51, "gap_type": "direct", "valence_top_at": "Γ", "conduction_bottom_at": "Γ", "least_direct_gap_eV": 5.51, "band_gap_with_spin_orbit_eV": 5.01, "least_direct_gap_with_spin_orbit_eV": 5.01}, "structure": {"cell": {"a": 9.101}, "sites": [["Fr", "8c", 0.25, 0.25, 0.25], ["Na", "4a", 0, 0, 0], ["Tl", "4b", 0.5, 0.5, 0.5], ["F", "24e", 0.2597, 0, 0]], "relaxed_in": "r²SCAN", "starting_structure": "a guess, made by putting other elements into another crystal's structure, with its cell estimated from like compounds, by learned potentials and a fit to DFT's volumes"}, "ground_state": {"method": "r²SCAN", "program": "dft", "energy_above_hull_meV_per_atom": 0, "band_gap_eV": 4.27, "band_gap_with_spin_orbit_eV": 3.89, "magnetic_order": "none"}, "run_times": {"this_property": ["HSE06 single point with band energies (10 atoms, 3×3×3 k-mesh, bands at 3 k-points): 7 s on 16 vCPUs (Intel Xeon).", "HSE06 single point (10 atoms, 3×3×3 k-mesh): 10 s on 16 vCPUs (Intel Xeon).", "HSE06+SOC single point (10 atoms, 3×3×3 k-mesh): 37 s on 32 vCPUs (AMD EPYC).", "Together these used 24 vCPU-minutes."]}}